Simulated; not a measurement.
{"formula": "FeAl3", "space_group": "P4_2/mnm", "property": "surface energy and band edges", "of": {"face": "(1 0 1)", "terminations": ["Fe, with Al at 0.32 Å beneath it as cut", "Al, with Al at 0.47 Å and Al at 0.94 Å beneath it as cut"]}, "method": {"name": "r²SCAN on a slab, with HSE06 for the band edges that are marked so", "program": "dft", "known_error": "In our tests on ten faces, ionisation energies were on average 0.4 eV off in HSE06 and 0.8 in r²SCAN, and up to 1.1 and 1.7 too low (MgO), and seven faces' affinities 0.3 and 0.4 eV off on average, and up to 0.9 and 1.2; the surface energy is untested."}, "notes": ["The slab has no spin, so any moment that Fe would take up at the face is left out.", "The band edges given are the crystal's own.", "The surface stress is rough: in our test on one face of a metal, it went from 0.8 to 1.9 N/m with the mesh and the thickness.", "The cut breaks 21.8 Al–Al (2.75 to 2.97 Å) and 14.5 Fe–Al (2.35 to 2.44 Å) bonds per nm², for the two new faces together.", "The slab's two sides differ, so its energy and stress are their means, and any pair of numbers is in the order of the terminations.", "The slab is bare and stoichiometric. A learned potential (PET-OMat) chose its cut and starting positions, from which r²SCAN relaxed it, with its middle held. A reconstruction may have been missed.", "The remaining notes are on the crystal's structure and ground state.", "r²SCAN puts the magnetic metals Cr, Fe and Co too low in energy beside many of their compounds, so one that has been made can seem unstable, most of all where that element is among its competing phases.", "In an intermetallic compound, boride, carbide or silicide of a transition metal, the gap in r²SCAN can be too wide as well as too narrow."], "caution": "Some of these results are doubtful; see the notes after them.", "values": {"mean_surface_energy_J_per_m2": 2.04, "ionisation_energy_eV": [4.94, 4.05], "electron_affinity_eV": [4.66, 3.78], "ionisation_energy_hse06_eV": [5.37, 4.18], "electron_affinity_hse06_eV": [4.71, 3.53], "work_function_eV": [4.65, 3.76], "mean_tensile_surface_stress_averaged_over_directions_N_per_m": 2.2, "outer_atoms_move_out_from_slab_middle_A": [{"Fe": -0.26}, {"Al": -0.4}]}, "structure": {"cell": {"a": 6.239, "c": 6.265}, "sites": [["Fe", "4f", 0.1544, 0.1544, 0], ["Al", "4c", 0, 0.5, 0], ["Al", "8j", 0.344, 0.344, 0.2628]], "relaxed_in": "r²SCAN", "starting_structure": "a calculated one from the Alexandria database", "slab": {"atoms": 80, "thickness_A": 22.1, "surface_cell": {"a": 6.24, "b": 8.84, "gamma": 90.0}}}, "ground_state": {"method": "r²SCAN", "program": "dft", "energy_above_hull_meV_per_atom": 19, "magnetic_order": "none"}, "notes_on_the_results": {"notes": ["Relaxing moves Al atoms by up to 1.1 Å, so the values are of a face that has rearranged, and may no longer end as it was cut.", "The slab has no gap, because its faces have states of their own or charge passes between them. Moments or a larger reconstruction could open a gap and lower the energy.", "HSE06 was run on a mesh that is coarse for a slab with no gap, so its band edges are less sure.", "Another cut of this face gives 2.0 J/m², as the mean of its two sides."]}, "run_times": {"this_property": ["The learned potential PET-OMat, first guess at the structure, which DFT may not use (16 atoms): 8 s on 4 vCPUs (AMD EPYC).", "The learned potential PET-OMat, screening and relaxations of candidate slabs, 3 runs (at most 128 atoms): from 89 s (1 face) to 6.2 min (13 faces) on 16 vCPUs, summing to 10 min.", "r²SCAN single point, 21 runs: from 19 s (48 atoms, 9 k-points, cell with vacuum) to 10 min (160 atoms, 35 k-points, cell with vacuum) on 16 vCPUs (Intel Xeon), summing to 54 min.", "r²SCAN single point, 5 runs: from 13 s (16 atoms, 150 k-points) to 36 s (32 atoms, 25 k-points, cell with vacuum) on 4 vCPUs (Intel Xeon), summing to 2.2 min.", "r²SCAN single point, 3 runs (16 atoms): from 16 s (891 k-points) to 3.4 min (882 k-points) on 4 vCPUs (Intel Xeon), summing to 4.6 min.", "r²SCAN single point (48 atoms, 49 k-points, cell with vacuum): 74 s on 16 vCPUs (Intel Xeon).", "r²SCAN single point, 2 runs: 5 s (32 atoms, 504 k-points) and 5 s (96 atoms, 28 k-points, cell with vacuum) on one H100 GPU.", "r²SCAN relaxation in a fixed cell, 4 runs (cell with vacuum): from 35 s (48 atoms, 9 k-points, 7 steps) to 80 s (96 atoms, 15 k-points, 5 steps) on 16 vCPUs (AMD EPYC), summing to 3.7 min.", "r²SCAN relaxation in a fixed cell, 9 runs (cell with vacuum): from 21 s (32 atoms, 16 k-points, 5 steps) to 4.3 min (160 atoms, 15 k-points, 6 steps) on 16 vCPUs (Intel Xeon), summing to 22 min.", "HSE06 single point with band energies (16 atoms, 54 k-points, bands at 3 k-points): 22 s on 16 vCPUs (Intel Xeon).", "r²SCAN single point with band energies, 2 runs (16 atoms, bands at 1 k-point): 11 s (5×5×5 k-mesh) and 13 s (54 k-points) on 4 vCPUs (Intel Xeon).", "r²SCAN single point with band energies, 3 runs (cell with vacuum): from 26 s (48 atoms, 25 k-points, bands at 10 k-points) to 7.5 min (160 atoms, 28 k-points, bands at 14 k-points) on 16 vCPUs (Intel Xeon), summing to 15 min.", "HSE06 single point, 5 runs (cell with vacuum): from 33 s (32 atoms, 9 k-points) to 18 min (96 atoms, 6 k-points) on 16 vCPUs (Intel Xeon), summing to 32 min.", "Together these used 38 vCPU-hours and 9 s of an H100.", "These runs were for 6 cuts of its faces together."]}}